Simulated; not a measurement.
{"formula": "Li2TaNbO4", "space_group": "P-6m2", "property": "phonon spectrum", "method": {"name": "harmonic phonons by finite displacements in r²SCAN", "program": "The DFT code for the forces and phonopy 4.13 for the interpolation, with our own scripts for the force constants and sums", "known_error": "In our tests of r²SCAN on insulators without moments, the highest optical frequency at Γ, without any longitudinal shift, was typically 1.3% from the measured one (91 crystals) and the entropy at 298 K 1.2% (62), with nine in ten within about 6 and 4%, but one soft polar mode was 30% too low."}, "notes": ["The force constants are from frozen waves at 8 distinct wavevectors, on a superlattice that is at least 10 Å across.", "The LO–TO splitting is from Born charges and ε∞ found by perturbation theory with r²SCAN.", "The optical frequencies at Γ are without the shift of the longitudinal modes.", "The sums over the modes are given whether or not the crystal survives to each temperature, and leave out anharmonicity and thermal expansion.", "An instability between the calculated wavevectors could be missed, as could a weak one to a uniform strain.", "The Debye temperature is that of a Debye spectrum with the same mean frequency, and can lie far from the usual one, which rests on the sound waves.", "The dispersion's lines are in the reciprocal axes of the conventional cell, and run from Γ up to the wave that doubles the primitive cell. A point with * is interpolated, which is least sure for the lowest branches, and can make a real mode imaginary. At ζ = 0 the longitudinal modes have their shift for that direction.", "The values leave out spin–orbit coupling.", "The remaining notes are on the crystal's structure and ground state.", "The gap in r²SCAN is typically 20 to 30% too narrow, by our tests."], "values": {"has_imaginary_modes": false, "highest_frequency_cm-1": 731, "optical_frequencies_at_gamma_cm-1": [63, 63, 129, 219, 219, 226, 226, 414, 416, 416, 417, 417, 423, 423, 449, 449, 501, 609, 645, 691, 707], "highest_longitudinal_frequency_at_gamma_cm-1": 731, "frequencies_at_zone_boundary_cm-1": {"A": [38, 38, 49, 49, 77, 100, 221, 221, 224, 224, 415, 415, 420, 420, 421, 421, 449, 449, 516, 526, 661, 669, 710, 729], "M": [191, 192, 252, 254, 265, 267, 268, 348, 367, 373, 386, 411, 431, 433, 445, 446, 452, 491, 500, 508, 532, 543, 551, 574], "L": [192, 192, 252, 252, 265, 267, 269, 345, 368, 372, 393, 404, 428, 439, 439, 448, 472, 472, 499, 506, 536, 540, 561, 568]}, "dispersion_cm-1": {"(ζ, 0, 0)": {"ζ = 0": [0, 0, 0, 63, 63, 129, 219, 219, 226, 245, 414, 416, 416, 417, 423, 423, 434, 449, 501, 524, 609, 645, 691, 707], "ζ = 1/8*": [61, 75, 104, 118, 126, 152, 225, 232, 260, 272, 399, 406, 417, 422, 425, 440, 441, 451, 503, 517, 590, 593, 634, 677], "ζ = 1/4*": [119, 135, 157, 173, 202, 240, 246, 264, 325, 328, 388, 389, 421, 430, 431, 453, 458, 466, 487, 499, 532, 553, 619, 632], "ζ = 3/8*": [168, 176, 218, 230, 252, 257, 261, 331, 371, 372, 378, 392, 427, 434, 441, 449, 463, 484, 489, 505, 523, 530, 581, 599], "ζ = 1/2": [191, 192, 252, 254, 265, 267, 268, 348, 367, 373, 386, 411, 431, 433, 445, 446, 452, 491, 500, 508, 532, 543, 551, 574]}, "(ζ, ζ, 0)": {"ζ = 0": [0, 0, 0, 63, 63, 129, 219, 219, 226, 245, 414, 416, 416, 417, 423, 423, 434, 449, 501, 524, 609, 645, 691, 707], "ζ = 1/6": [134, 156, 172, 202, 218, 261, 262, 290, 334, 336, 385, 386, 427, 436, 439, 457, 461, 470, 480, 491, 526, 538, 611, 616], "ζ = 1/4*": [181, 213, 233, 254, 280, 305, 310, 339, 362, 371, 371, 378, 441, 448, 461, 461, 473, 478, 478, 488, 500, 518, 551, 575], "ζ = 1/3": [197, 247, 251, 257, 321, 331, 347, 352, 355, 360, 362, 373, 459, 463, 464, 465, 470, 471, 481, 482, 498, 504, 531, 538], "ζ = 1/2": [191, 192, 252, 254, 265, 267, 268, 348, 367, 373, 386, 411, 431, 433, 445, 446, 452, 491, 500, 508, 532, 543, 551, 574]}, "(0, 0, ζ)": {"ζ = 0": [0, 0, 0, 63, 63, 129, 219, 219, 226, 226, 416, 416, 417, 417, 423, 423, 449, 449, 501, 543, 645, 691, 699, 731], "ζ = 1/8*": [12, 12, 23, 62, 62, 126, 219, 219, 226, 226, 416, 416, 417, 417, 423, 423, 449, 449, 502, 542, 646, 687, 702, 731], "ζ = 1/4*": [23, 23, 46, 59, 59, 119, 220, 220, 225, 225, 415, 415, 418, 418, 422, 422, 449, 449, 506, 537, 651, 681, 706, 730], "ζ = 3/8*": [32, 32, 53, 53, 65, 108, 221, 221, 224, 224, 415, 415, 419, 419, 422, 422, 449, 449, 512, 530, 657, 674, 709, 730], "ζ = 1/2": [38, 38, 49, 49, 77, 100, 221, 221, 224, 224, 415, 415, 420, 420, 421, 421, 449, 449, 516, 526, 661, 669, 710, 729]}}, "density_of_states": {"bin_width_cm-1": 40, "percent_of_modes": [0, 1, 2, 3, 6, 6, 10, 5, 5, 12, 9, 16, 11, 7, 4, 3, 1, 0, 0]}, "mean_frequency_cm-1": 384, "mean_frequency_by_element_cm-1": {"Li": 338, "Ta": 209, "Nb": 293, "O": 473}, "debye_temperature_of_the_mean_frequency_K": 736, "widest_gap_cm-1": 0, "zero_point_energy_meV_per_atom": 71.4, "vibrational_free_energy_meV_per_atom": {"50 K": 71, "100 K": 71, "200 K": 65, "298 K": 53, "600 K": -19, "1000 K": -171}, "vibrational_entropy_J_per_K_mol_atoms": {"50 K": 0.4, "100 K": 2.2, "200 K": 8.6, "298 K": 15.1, "600 K": 30.0, "1000 K": 42.1}, "isochoric_heat_capacity_J_per_K_mol_atoms": {"50 K": 1.1, "100 K": 5.1, "200 K": 13.9, "298 K": 18.6, "600 K": 23.1, "1000 K": 24.2}, "isochoric_specific_heat_at_298_K_J_per_g_K": 0.424, "mean_on_site_force_constant_N_per_m": {"Li": 49, "Ta": 571, "Nb": 554, "O": 219}, "rms_displacement_along_one_axis_at_298_K_Å": {"Li": 0.112, "Ta": 0.043, "Nb": 0.045, "O": 0.062}, "rms_displacement_along_one_axis_at_0_K_Å": {"Li": 0.087, "Ta": 0.023, "Nb": 0.028, "O": 0.049}, "rms_displacement_by_axis_at_298_K_Å": {"Li": {"c": 0.099, "perpendicular to c": 0.118}, "Ta": {"c": 0.047, "perpendicular to c": 0.041}, "Nb": {"c": 0.049, "perpendicular to c": 0.043}, "O": {"c": 0.061, "perpendicular to c": 0.063}}}, "structure": {"cell": {"a": 2.897, "c": 10.46}, "sites": [["Li", "2g", 0, 0, 0.2504], ["Ta", "1c", "1/3", "2/3", 0], ["Nb", "1f", "2/3", "1/3", 0.5], ["O", "2h", "1/3", "2/3", 0.3733], ["O", "2i", "2/3", "1/3", 0.1274]], "relaxed_in": "r²SCAN", "starting_structure": "a calculated one from the Open Quantum Materials Database"}, "ground_state": {"method": "r²SCAN", "program": "dft", "energy_above_hull_meV_per_atom": 0, "magnetic_order": "none"}, "notes_on_the_results": {"notes": ["The zone's boundary is listed only where a wave doubles the cell. The softest mode there has 85% of its kinetic energy on Ta and 14% on O, and moves the atoms mostly perpendicular to c.", "The spectrum has no gap wider than 6 cm⁻¹."]}, "run_times": {"this_property": ["r²SCAN single point, 11 runs (8 atoms, 432 k-points): 11 to 42 s each on 4 vCPUs (Intel Xeon), summing to 5.4 min.", "r²SCAN single point, 42 runs: from 6 s (16 atoms, 216 k-points) to 1.9 min (48 atoms, 72 k-points) on 16 vCPUs, summing to 24 min.", "r²SCAN DFPT permittivity and Born charges with their ground state (8 atoms, 243 k-points, further k-points of its own for the field's response): 31 s on 4 vCPUs (Intel Xeon).", "phonopy, phonon spectrum and thermal properties from given force constants (8 atoms): 2 s on 4 vCPUs (Intel Xeon).", "phonopy, phonon density of states from given force constants (8 atoms): 2 s on 4 vCPUs (Intel Xeon).", "phonopy, phonon dispersion from given force constants (8 atoms): 2 s on 4 vCPUs (Intel Xeon).", "Together these used 6.9 vCPU-hours."]}}